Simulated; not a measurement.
{"formula": "TlAgSe", "space_group": "Pnma", "property": "large polarons", "method": {"name": "r²SCAN, by Fröhlich's model and Feynman's solution of it, from the band masses, the Born charges and the vibrations at Γ", "program": "dft", "known_error": "In our tests on six simple semiconductors and halides, the electrons' coupling lay within 20% of the value that follows from measurements in five (listed by Devreese, arXiv:cond-mat/0004497) and was half of it in CuCl (whose measured phonon we took from memory), and holes, edges of d or f bands and compounds of Pb, Bi or Po weren't tested."}, "notes": ["Spin–orbit coupling is left out. Where an edge is made of the levels of Tl or Se, other than s levels, it can change that carrier's mass severalfold, and the other values change with the mass.", "Masses are in electron masses, at the polar phonons' energy from each band edge, and α is the Fröhlich coupling. The model leaves out short-range forces, which can trap a carrier whatever its α.", "Here k is in the reciprocal vectors of the cell that is given.", "The remaining notes are on the crystal's structure and ground state.", "r²SCAN puts Cu's and Ag's filled d levels too high, so such a compound's gap is typically 0.6 to 1.1 eV too narrow, and can close.", "With spin–orbit coupling a gap in r²SCAN is usually too narrow, so it needn't be nearer the real one than the gap without."], "caution": "Some of these results are doubtful; see the notes after them.", "structure": {"cell": {"a": 8.419, "b": 4.67, "c": 7.559}, "sites": [["Tl", "4c", 0.0035, 0.25, 0.181], ["Ag", "4c", 0.3268, 0.25, 0.9155], ["Se", "4c", 0.1812, 0.25, 0.6016]], "relaxed_in": "r²SCAN", "starting_structure": "a calculated one from the Materials Project"}, "values": {"electron_frohlich_coupling": null, "electron_polaron_binding_meV": null, "electron_polaron_mass_m_e": null, "hole_frohlich_coupling": null, "hole_polaron_binding_meV": null, "hole_polaron_mass_m_e": null, "mean_longitudinal_polar_phonon_meV": null}, "ground_state": {"method": "r²SCAN", "program": "dft", "energy_above_hull_meV_per_atom": 0, "magnetic_order": "none"}, "notes_on_the_results": {"notes": ["A polar vibration is so soft that the coupling depends on small errors in the forces. The lowest polar one lies at 28 cm⁻¹, and its kinetic energy is 70% Ag and 23% Tl. Adding (2.5 meV)² to the square of each vibration's energy changes the coupling by more than our limit of 8%.", "ε∞ is 13.08 and ε₀ is 43.4, and 1/ε∞ − 1/ε₀, as a mean over directions, is 0.0532. The longitudinal polar modes that screen most lie between 7 and 19 meV. Of all this, only ε∞ counts as a value.", "Electrons, at the zone-boundary point k = (0, 0.5, 0.5): the conductivity mass is 0.24, and α uses ⟨√m⟩² = 0.27, over 2 bands. Summed over the polar modes, α is 0.92, and with a mean phonon of 13 meV the length √(ħ/2mω) is 32.9 Å. The polaron is bound by 12.0 meV, and its mass is 0.29. With the band's anisotropy, the coupling is taken to add to the polaron's mass as α = 1.02 would in a round band. By direction and band, the masses run from about 0.16 to 1.0 or more, so one mass stands for them only roughly. None of these numbers for the electrons counts as a value, since they rest on that soft vibration, and since in r²SCAN another valley at a point near k = (0.25, 0, 0), or a flat stretch of the band, lies within 0.05 eV of their edge, and the model leaves that out.", "Holes, at a point near k = (0.22, 0, 0): the conductivity mass is 0.63, and α uses ⟨√m⟩² = 0.63. Summed over the polar modes, α is 1.40, and with a mean phonon of 13 meV the length √(ħ/2mω) is 21.6 Å. The polaron is bound by 18.5 meV, and its mass is 0.81. None of these numbers for the holes counts as a value, since they rest on that soft vibration, and since in r²SCAN another valley at a point near k = (0, 0.4, 0), or a flat stretch of the band, lies within 0.05 eV of their edge, and the model leaves that out.", "With so narrow a calculated gap, ε∞ and a light band's mass can be far off, and the polarons' values with them."]}, "run_times": {"this_property": ["r²SCAN DFPT Γ-point phonons, permittivity and Born charges with their ground state (12 atoms, 90 k-points, 360-point k-mesh for the density and further k-points of its own for the field's response): 2.5 min on 16 vCPUs (AMD EPYC).", "r²SCAN DFPT Γ-point phonons with their ground state (12 atoms, 320 k-points): 2.4 min on 16 vCPUs (AMD EPYC).", "r²SCAN single point with band energies, 2 runs (12 atoms, 90 k-points): 9 s (bands at 98 k-points) and 12 s (bands at 56 k-points) on 16 vCPUs (AMD EPYC).", "r²SCAN single point with band energies, 4 runs (12 atoms, 90 k-points, bands at 7 k-points): 15 to 16 s each on 4 vCPUs (AMD EPYC), summing to 62 s.", "Together these used 89 vCPU-minutes."]}}